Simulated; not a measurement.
{"formula": "Ba2SeF2", "space_group": "I4/mmm", "property": "phonon spectrum", "method": {"name": "harmonic phonons by finite displacements in r²SCAN+rVV10", "program": "The DFT code for the forces and phonopy 4.13 for the interpolation, with our own scripts for the force constants and sums", "known_error": "In our tests of r²SCAN on insulators without moments, the highest optical frequency at Γ, without any longitudinal shift, was typically 1.3% from the measured one (91 crystals) and the entropy at 298 K 1.2% (62), with nine in ten within about 6 and 4%, but one soft polar mode was 30% too low."}, "notes": ["The force constants are from frozen waves at 10 distinct wavevectors, on a superlattice that is at least 11 Å across.", "The LO–TO splitting is from Born charges and ε∞ found by perturbation theory with r²SCAN.", "The optical frequencies at Γ are without the shift of the longitudinal modes.", "The sums over the modes are given whether or not the crystal survives to each temperature, and leave out anharmonicity and thermal expansion.", "An instability between the calculated wavevectors could be missed, as could a weak one to a uniform strain.", "The Debye temperature is that of a Debye spectrum with the same mean frequency, and can lie far from the usual one, which rests on the sound waves.", "The dispersion's lines are in the reciprocal axes of the conventional cell, and run from Γ up to the wave that doubles the primitive cell. A point with * is interpolated, which is least sure for the lowest branches, and can make a real mode imaginary. At ζ = 0 the longitudinal modes have their shift for that direction.", "Wavevectors q are in the reciprocal axes of the conventional cell.", "The remaining notes are on the crystal's structure and ground state.", "The gap in r²SCAN+rVV10 is typically 20 to 30% too narrow, by our tests."], "structure": {"cell": {"a": 4.185, "c": 13.693}, "sites": [["Ba", "4e", 0, 0, 0.3646], ["Se", "2a", 0, 0, 0], ["F", "4d", 0, 0.5, 0.25]], "relaxed_in": "r²SCAN+rVV10", "starting_structure": "a calculated one from the Alexandria database"}, "values": {"has_imaginary_modes": false, "highest_frequency_cm-1": 362, "optical_frequencies_at_gamma_cm-1": [77, 77, 94, 94, 102, 155, 210, 210, 217, 270, 270, 275], "highest_longitudinal_frequency_at_gamma_cm-1": 362, "frequencies_at_zone_boundary_cm-1": {"q = (0, 0, 1)": [33, 33, 61, 61, 86, 94, 101, 101, 162, 210, 210, 216, 270, 270, 362], "q = (1/2, 0, 1/2)": [59, 66, 71, 78, 84, 88, 126, 137, 145, 231, 233, 241, 242, 272, 273], "q = (1/2, 1/2, 0)": [71, 89, 91, 92, 103, 117, 119, 134, 137, 191, 191, 225, 225, 301, 308]}, "dispersion_cm-1": {"(ζ, 0, 0)": {"ζ = 0": [0, 0, 0, 77, 77, 94, 102, 121, 155, 210, 217, 270, 270, 275, 279], "ζ = 1/4*": [38, 38, 72, 75, 91, 95, 106, 124, 147, 220, 220, 252, 263, 276, 279], "ζ = 1/2": [59, 64, 65, 84, 87, 88, 128, 129, 149, 232, 232, 241, 241, 271, 273], "ζ = 3/4*": [43, 54, 68, 71, 93, 95, 107, 132, 135, 217, 220, 251, 262, 262, 301], "ζ = 1": [33, 33, 61, 61, 86, 94, 101, 101, 162, 210, 210, 216, 270, 270, 362]}, "(ζ, ζ, 0)": {"ζ = 0": [0, 0, 0, 77, 77, 94, 102, 121, 155, 210, 217, 270, 270, 275, 279], "ζ = 1/8*": [26, 35, 51, 83, 88, 98, 99, 122, 149, 208, 218, 261, 261, 282, 282], "ζ = 1/4": [49, 64, 87, 91, 92, 108, 109, 117, 144, 202, 221, 236, 247, 291, 292], "ζ = 3/8*": [65, 83, 86, 95, 97, 116, 119, 127, 139, 194, 206, 224, 232, 299, 303], "ζ = 1/2": [71, 89, 91, 92, 103, 117, 119, 134, 137, 191, 191, 225, 225, 301, 308]}, "(0, 0, ζ)": {"ζ = 0": [0, 0, 0, 77, 77, 94, 94, 139, 155, 210, 210, 217, 270, 270, 362], "ζ = 1/4*": [11, 11, 24, 75, 75, 95, 95, 134, 157, 210, 210, 217, 270, 270, 362], "ζ = 1/2": [21, 21, 47, 70, 70, 98, 98, 123, 160, 210, 210, 217, 270, 270, 362], "ζ = 3/4*": [29, 29, 64, 64, 69, 100, 100, 108, 161, 210, 210, 217, 270, 270, 362], "ζ = 1": [33, 33, 61, 61, 86, 94, 101, 101, 162, 210, 210, 216, 270, 270, 362]}}, "density_of_states": {"bin_width_cm-1": 20, "percent_of_modes": [0, 2, 5, 12, 17, 9, 11, 4, 0, 2, 7, 11, 6, 5, 7, 2, 0, 0, 0]}, "mean_frequency_cm-1": 156, "mean_frequency_by_element_cm-1": {"Ba": 100, "Se": 103, "F": 239}, "debye_temperature_of_the_mean_frequency_K": 299, "widest_gap_cm-1": 29, "branch_groups": [{"branches": 9, "range_cm-1": [0, 162], "kinetic_energy_percent": {"Ba": 64, "Se": 33}}, {"branches": 6, "range_cm-1": [191, 362], "kinetic_energy_percent": {"F": 95}}], "zero_point_energy_meV_per_atom": 29.0, "vibrational_free_energy_meV_per_atom": {"50 K": 28, "100 K": 23, "200 K": 1, "298 K": -31, "600 K": -175, "1000 K": -425}, "vibrational_entropy_J_per_K_mol_atoms": {"50 K": 4.9, "100 K": 13.8, "200 K": 27.4, "298 K": 36.5, "600 K": 53.4, "1000 K": 66.1}, "isochoric_heat_capacity_J_per_K_mol_atoms": {"50 K": 8.9, "100 K": 16.6, "200 K": 22.0, "298 K": 23.5, "600 K": 24.6, "1000 K": 24.8}, "isochoric_specific_heat_at_298_K_J_per_g_K": 0.301, "mean_on_site_force_constant_N_per_m": {"Ba": 99, "Se": 52, "F": 67}, "rms_displacement_along_one_axis_at_298_K_Å": {"Ba": 0.1, "Se": 0.109, "F": 0.113}, "rms_displacement_along_one_axis_at_0_K_Å": {"Ba": 0.039, "Se": 0.047, "F": 0.065}, "rms_displacement_by_axis_at_298_K_Å": {"Ba": {"c": 0.099, "perpendicular to c": 0.101}, "Se": {"c": 0.119, "perpendicular to c": 0.103}, "F": {"c": 0.116, "perpendicular to c": 0.111}}}, "ground_state": {"method": "r²SCAN+rVV10", "program": "dft", "energy_above_hull_meV_per_atom": 15, "magnetic_order": "none"}, "notes_on_the_results": {"notes": ["The zone's boundary is listed only where a wave doubles the cell. The softest mode there has 89% of its kinetic energy on Ba and 11% on F, and moves the atoms mostly perpendicular to c."]}, "run_times": {"this_property": ["r²SCAN+rVV10 single point, 7 runs (5 atoms, 256 k-points): 9 to 22 s each on 4 vCPUs (AMD EPYC), summing to 2.2 min.", "r²SCAN+rVV10 single point, 29 runs: from 8 s (10 atoms, 128 k-points) to 22 s (20 atoms, 64 k-points) on 16 vCPUs (AMD EPYC), summing to 7.0 min.", "r²SCAN DFPT permittivity and Born charges with their ground state (5 atoms, 72 k-points, further k-points of its own for the field's response): 17 s on 4 vCPUs (AMD EPYC).", "phonopy, phonon spectrum and thermal properties from given force constants (5 atoms): 2 s on 4 vCPUs (Intel Xeon).", "phonopy, phonon density of states from given force constants (5 atoms): 2 s on 4 vCPUs (Intel Xeon).", "phonopy, phonon dispersion from given force constants (5 atoms): 1 s on 4 vCPUs (Intel Xeon).", "Together these used 2.0 vCPU-hours."]}}